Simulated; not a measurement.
{"material": "amorphous SiO₂/largely crystalline HfO₂ with an oxide layer of 50% C and 50% Y", "family": "dipole layers between amorphous silica and largely crystalline hafnia", "design": {"dopant": "Y", "codopant": "C", "share": 50}, "added_cations_1e14_per_cm2": {"C": 3.63, "Y": 3.63}, "method": "Learned potentials made this structure. NEP89 quenched the two films, and PET-MAD relaxed them, and then, with every mass set to 25 u, melted the middle of the stack at 5000 K, held it at 3200 K for 4.5 ps, cooled it to 1400 K in 9 ps and then to 100 K, and relaxed it. r²SCAN at 500 eV (PAW, Γ point, dipole correction) then relaxed it for up to 12 steps, towards 0.12 eV/Å. Atoms tagged 0 stayed where the potentials put them, and those tagged 2 moved as one body. The undoped stacks' and crystalline oxides' values were calculated beforehand in the DFT code, with the same PAW files. A threshold shift is the vacuum step of a blank, which is the same stack with a layer of HfO₂, less this stack's. In trials with C alone, no chain of bonds joined the silica to the hafnia in 12 of 16 cells. The shift of such a cell is that of two separate faces with the oxide between them, and not of a bonded gate stack. About half of the carbon was free CO₂.", "check_against_measurements": "This method missed its check: for six elements, differences between mean shifts were 0.32 V off, where 0.25 was allowed and predicting no change gives 0.44. That supports a large change's direction, and not its size. The other quantities are unchecked. No measured shift was compared for C. Measured with Y alone, in other stacks: −0.14 V for 0.1 nm of its oxide, and −0.22 V for 0.7 nm (Zheng et al., IEEE Transactions on Electron Devices, 2022).", "limits": "There is no silicon channel, gate metal or fixed charge, and the layer was put at the interface by hand. The potentials have no explicit long-range electrostatics. PET-MAD's energies favour large dipoles more than r²SCAN's do, so it probably exaggerates differences between layers. The slab's free faces can set its gap. The melt's height is fixed by an assumed volume for each oxide, which the added thickness mostly repeats.", "note": "This is one small glass. Its step scatters from glass to glass by 0.6 to 1.2 V, depending on the layer, so only the mean of many is a prediction. A state's shares are as the DFT code divides it among the atoms, and another division would give other shares.", "zero_of_the_shifts": "The blank only adds HfO₂ to HfO₂, which should shift nothing, yet its vacuum step lies 0.26 ± 0.05 V from that of the stack with no layer, for an unknown cause. So the zero of these shifts is unsure by about that much, and those from the blank were mostly more negative than the measured ones.", "threshold_shift_of_all_cells_V": {"mean": -0.481, "standard_error": 0.088, "cells": 124, "mean_from_the_stack_with_no_layer": -0.215}, "r2SCAN": {"vacuum_step_hafnia_less_silica_eV": -0.212, "slab_gap_eV": 3.898, "highest_filled_state_shares": {"O": 0.96, "Si": 0.0, "Hf": 0.04, "Y": 0.0, "C": 0.0}, "lowest_empty_state_shares": {"O": 0.4, "Si": 0.0, "Hf": 0.59, "Y": 0.01, "C": 0.0}, "threshold_shift_V": -1.347, "largest_force_left_eV_per_angstrom": 1.315, "dopants": {"C": {"effective_coordination_number": 2.46, "oxygen_bond_angstrom": 1.218, "share_of_its_oxygens_on_Si": 0.1, "share_of_its_oxygens_on_Hf": 0.3}, "Y": {"effective_coordination_number": 4.68, "oxygen_bond_angstrom": 2.22, "share_of_its_oxygens_on_Si": 0.21, "share_of_its_oxygens_on_Hf": 0.74}}, "Si_O_Si_bridges": 44, "oxygens_on_one_Si": 7, "O_O_bonds": 0}, "structure_from_the_learned_potentials": {"cell_angstrom": [10.5, 10.5, 30.0], "elements": "O O Si O O O O Si Si O O Si O O O Si O O Si Si Si O O Si O O O Si O O Si Si O O O O O Si Si O O O Si Si O O Si O O Si O O O O O O O O O Si O Si Si O O O O Si Si O O Si O Hf O Hf O Hf Hf O O Hf Hf O O O O Hf O O O O O O O Hf O Hf O Hf O Hf O O Hf O O Hf O O O Hf O Hf O O O O O Hf O O O Hf O O O O Hf Hf O Hf Hf Hf O O O Hf O O O O O Hf Y C O O C C O O O O O O O Y Y Y O O C O O O", "tags": "0111010001010011100100100000110011000100101011101110101000011010111101111122111211212222112221121111121221112222222211111211121212211212222112221111111111111111111111", "positions_angstrom": [[2.293, 9.936, 7.292], [7.67, 0.405, 10.192], [4.276, 7.725, 11.584], [3.388, 4.764, 11.079], [10.026, 10.475, 7.497], [9.334, 4.799, 11.453], [7.614, 9.796, 6.188], [3.198, 8.731, 6.697], [0.568, 2.601, 8.765], [4.302, 2.143, 12.523], [9.346, 1.275, 5.4], [3.875, 1.405, 11.147], [1.461, 1.271, 8.772], [9.196, 4.045, 5.531], [5.68, 3.638, 14.245], [6.194, 5.972, 9.888], [9.082, 7.213, 12.655], [6.15, 9.936, 8.344], [1.002, 10.329, 8.191], [6.373, 5.122, 14.488], [3.392, 6.002, 7.574], [3.493, 7.612, 7.85], [5.12, 6.128, 14.795], [0.441, 7.893, 5.897], [5.853, 1.203, 6.382], [0.282, 7.858, 7.539], [1.754, 5.787, 7.64], [6.083, 5.442, 6.839], [7.525, 6.392, 10.662], [1.12, 5.631, 16.265], [0.398, 6.431, 8.349], [9.341, 2.633, 6.321], [5.796, 4.412, 10.199], [3.752, 2.524, 9.984], [2.081, 8.043, 5.625], [0.166, 2.857, 7.223], [4.703, 9.292, 6.216], [4.225, 4.061, 9.936], [6.062, 10.117, 6.727], [10.09, 9.16, 5.316], [3.188, 4.318, 13.645], [6.029, 2.026, 8.843], [2.805, 5.321, 12.44], [9.2, 10.286, 6.092], [1.02, 9.518, 9.633], [0.864, 3.876, 9.751], [1.921, 9.568, 11.02], [9.614, 5.577, 7.753], [9.609, 0.385, 12.005], [4.205, 3.056, 13.87], [9.727, 1.998, 9.695], [6.267, 6.156, 8.282], [3.414, 6.809, 12.623], [4.55, 5.86, 6.372], [2.494, 0.597, 11.331], [10.116, 6.56, 5.385], [7.469, 5.895, 6.066], [5.995, 3.833, 6.843], [8.076, 2.392, 7.3], [6.204, 0.554, 9.52], [3.293, 8.724, 10.813], [9.087, 5.544, 6.177], [8.998, 1.072, 10.75], [3.85, 4.76, 8.543], [1.155, 8.998, 12.286], [1.213, 5.277, 12.169], [4.984, 6.9, 10.406], [0.318, 5.026, 10.846], [6.465, 2.39, 7.325], [7.236, 5.368, 13.121], [0.393, 6.401, 9.941], [8.302, 5.977, 12.037], [6.038, 4.334, 20.802], [8.931, 8.078, 19.474], [4.645, 0.532, 22.675], [8.137, 1.794, 24.254], [2.888, 7.969, 16.555], [1.277, 5.411, 20.539], [7.364, 6.157, 17.6], [6.383, 2.945, 24.682], [3.01, 4.576, 20.996], [1.632, 0.507, 18.839], [9.883, 4.38, 23.151], [6.436, 9.806, 21.123], [4.644, 5.782, 22.669], [9.89, 0.503, 24.628], [1.133, 0.537, 22.67], [4.639, 7.042, 24.251], [3.395, 1.399, 19.148], [8.118, 9.846, 18.809], [9.892, 8.195, 24.681], [8.14, 8.51, 22.867], [4.642, 8.509, 22.862], [0.928, 8.982, 18.646], [2.653, 9.94, 20.884], [4.638, 1.794, 24.254], [5.316, 3.013, 17.71], [4.616, 0.137, 20.41], [0.4, 8.636, 15.361], [8.003, 0.441, 20.513], [7.825, 2.388, 12.071], [1.134, 1.795, 24.252], [6.203, 7.759, 16.823], [1.134, 3.261, 22.861], [1.136, 7.045, 24.247], [7.33, 7.058, 19.508], [10.097, 4.272, 21.02], [4.473, 6.672, 16.561], [6.393, 0.504, 24.625], [4.637, 3.256, 22.859], [2.886, 5.752, 24.613], [9.89, 9.632, 23.154], [8.132, 5.788, 22.67], [2.885, 4.375, 23.148], [8.134, 3.26, 22.863], [1.128, 5.785, 22.667], [9.31, 7.258, 17.651], [8.269, 2.351, 20.045], [2.583, 7.071, 20.286], [0.792, 7.587, 16.873], [6.139, 1.218, 19.571], [2.887, 8.192, 24.679], [0.752, 4.807, 18.769], [6.531, 3.246, 19.26], [9.758, 9.612, 20.91], [6.388, 5.752, 24.627], [0.245, 1.787, 19.09], [6.387, 8.194, 24.684], [1.269, 8.481, 20.611], [6.392, 9.627, 23.156], [8.145, 0.537, 22.672], [3.716, 2.125, 17.078], [9.802, 3.53, 19.234], [6.386, 4.379, 23.153], [8.075, 4.35, 18.403], [9.884, 2.946, 24.681], [2.887, 0.503, 24.621], [8.139, 7.042, 24.255], [2.886, 2.944, 24.679], [5.379, 5.757, 18.203], [3.2, 5.048, 16.846], [1.139, 8.512, 22.857], [9.883, 5.753, 24.623], [2.89, 9.628, 23.154], [4.693, 6.02, 20.405], [1.98, 4.69, 16.57], [5.093, 0.422, 10.675], [10.387, 7.037, 20.453], [5.686, 9.084, 13.515], [0.808, 1.789, 13.89], [8.154, 1.982, 14.333], [4.557, 9.336, 14.095], [7.299, 5.232, 15.809], [1.99, 0.695, 16.969], [4.723, 9.188, 19.154], [1.726, 3.464, 16.6], [1.073, 0.7, 14.224], [2.97, 9.976, 15.403], [9.864, 9.01, 13.323], [6.122, 9.732, 17.684], [5.579, 8.407, 12.355], [6.8, 9.417, 13.926], [7.978, 2.185, 13.215], [3.6, 2.114, 15.021], [4.59, 0.35, 16.676], [0.52, 2.846, 13.553]]}, "structure_after_r2SCAN": {"cell_angstrom": [10.5, 10.5, 30.0], "elements": "O O Si O O O O Si Si O O Si O O O Si O O Si Si Si O O Si O O O Si O O Si Si O O O O O Si Si O O O Si Si O O Si O O Si O O O O O O O O O Si O Si Si O O O O Si Si O O Si O Hf O Hf O Hf Hf O O Hf Hf O O O O Hf O O O O O O O Hf O Hf O Hf O Hf O O Hf O O Hf O O O Hf O Hf O O O O O Hf O O O Hf O O O O Hf Hf O Hf Hf Hf O O O Hf O O O O O Hf Y C O O C C O O O O O O O Y Y Y O O C O O O", "tags": "0111010001010011100100100000110011000100101011101110101000011010111101111122111211212222112221121111121221112222222211111211121212211212222112221111111111111111111111", "positions_angstrom": [[2.293, 9.936, 7.292], [7.696, 0.405, 10.148], [4.339, 7.723, 11.536], [3.413, 4.742, 11.074], [10.026, 10.475, 7.497], [9.383, 4.768, 11.431], [7.614, 9.796, 6.188], [3.198, 8.731, 6.697], [0.568, 2.601, 8.765], [4.359, 2.208, 12.384], [9.346, 1.275, 5.4], [3.885, 1.407, 11.072], [1.461, 1.271, 8.772], [9.196, 4.045, 5.531], [5.726, 3.617, 14.159], [6.217, 5.94, 9.875], [9.111, 7.166, 12.6], [6.15, 9.936, 8.344], [1.002, 10.329, 8.191], [6.422, 5.099, 14.388], [3.392, 6.002, 7.574], [3.493, 7.612, 7.85], [5.18, 6.099, 14.756], [0.441, 7.893, 5.897], [5.853, 1.203, 6.382], [0.282, 7.858, 7.539], [1.754, 5.787, 7.64], [6.083, 5.442, 6.839], [7.584, 6.357, 10.57], [1.404, 5.72, 16.002], [0.398, 6.431, 8.349], [9.341, 2.633, 6.321], [5.81, 4.38, 10.172], [3.734, 2.512, 9.898], [2.081, 8.043, 5.625], [0.166, 2.857, 7.223], [4.703, 9.292, 6.216], [4.232, 4.043, 9.92], [6.062, 10.117, 6.727], [10.09, 9.16, 5.316], [3.239, 4.329, 13.61], [6.029, 2.026, 8.843], [2.853, 5.345, 12.428], [9.2, 10.286, 6.092], [1.055, 9.5, 9.608], [0.904, 3.878, 9.743], [1.943, 9.556, 10.999], [9.614, 5.577, 7.753], [9.613, 0.47, 11.975], [4.251, 3.059, 13.768], [9.71, 2.048, 9.656], [6.267, 6.156, 8.282], [3.499, 6.823, 12.602], [4.55, 5.86, 6.372], [2.516, 0.59, 11.306], [10.116, 6.56, 5.385], [7.469, 5.895, 6.066], [5.995, 3.833, 6.843], [8.076, 2.392, 7.3], [6.223, 0.552, 9.509], [3.334, 8.729, 10.804], [9.087, 5.544, 6.177], [8.966, 1.16, 10.737], [3.85, 4.76, 8.543], [1.15, 9.001, 12.24], [1.264, 5.342, 12.143], [4.988, 6.851, 10.363], [0.366, 5.031, 10.838], [6.465, 2.39, 7.325], [7.19, 5.33, 12.952], [0.401, 6.409, 9.935], [8.332, 5.953, 11.964], [6.179, 4.297, 20.54], [9.203, 8.126, 19.119], [4.792, 0.512, 22.384], [8.284, 1.774, 23.963], [3.068, 8.197, 16.197], [1.392, 5.379, 20.227], [7.587, 6.202, 17.36], [6.53, 2.925, 24.392], [3.121, 4.518, 20.687], [1.759, 0.5, 18.598], [10.03, 4.359, 22.861], [6.587, 9.82, 20.816], [4.792, 5.762, 22.378], [10.037, 0.483, 24.337], [1.281, 0.517, 22.38], [4.786, 7.021, 23.96], [3.52, 1.431, 18.921], [8.364, 9.901, 18.498], [10.04, 8.174, 24.39], [8.288, 8.49, 22.577], [4.789, 8.488, 22.572], [1.088, 8.978, 18.38], [2.826, 9.928, 20.585], [4.785, 1.774, 23.963], [5.396, 3.192, 17.514], [4.773, 0.12, 20.114], [0.387, 8.686, 15.138], [8.184, 0.413, 20.24], [7.889, 2.48, 11.79], [1.282, 1.774, 23.962], [6.46, 7.869, 16.539], [1.281, 3.241, 22.57], [1.283, 7.025, 23.957], [7.623, 7.116, 19.225], [10.248, 4.232, 20.741], [4.666, 6.91, 16.455], [6.541, 0.483, 24.335], [4.784, 3.236, 22.568], [3.034, 5.732, 24.322], [10.037, 9.611, 22.864], [8.28, 5.767, 22.38], [3.033, 4.355, 22.858], [8.282, 3.24, 22.572], [1.276, 5.765, 22.377], [9.546, 7.24, 17.332], [8.389, 2.332, 19.819], [2.743, 7.045, 20.056], [1.01, 7.693, 16.585], [6.291, 1.174, 19.184], [3.034, 8.172, 24.388], [0.824, 4.745, 18.47], [6.688, 3.233, 19.017], [9.937, 9.615, 20.627], [6.535, 5.732, 24.336], [0.335, 1.744, 18.776], [6.534, 8.173, 24.394], [1.456, 8.453, 20.367], [6.54, 9.607, 22.866], [8.292, 0.516, 22.381], [3.875, 2.165, 16.951], [9.898, 3.49, 18.977], [6.533, 4.358, 22.862], [8.197, 4.337, 18.144], [10.032, 2.926, 24.39], [3.034, 0.482, 24.33], [8.286, 7.022, 23.964], [3.033, 2.923, 24.388], [5.637, 5.916, 17.978], [3.225, 5.6, 17.219], [1.286, 8.491, 22.566], [10.031, 5.733, 24.332], [3.037, 9.607, 22.863], [4.753, 5.93, 20.121], [2.305, 4.989, 16.576], [5.099, 0.406, 10.642], [10.574, 7.026, 20.154], [5.968, 9.159, 13.243], [0.979, 1.737, 13.526], [8.414, 2.504, 14.059], [4.918, 9.521, 13.873], [7.471, 5.226, 15.587], [2.164, 0.735, 16.752], [4.866, 9.21, 18.81], [2.366, 3.743, 16.479], [1.193, 0.709, 14.04], [3.248, 10.173, 15.13], [9.78, 9.033, 13.219], [6.372, 9.838, 17.454], [5.735, 8.358, 12.187], [7.136, 9.472, 13.51], [8.148, 2.498, 12.947], [3.657, 2.032, 14.838], [4.838, 0.456, 16.451], [0.745, 2.752, 13.033]]}, "run_times": ["melt and quench of 2 cells with the learned potential PET-MAD, 64 runs (166 atoms): 2,106 to 6,745 s each on 4 vCPUs (AMD EPYC, Intel Xeon).", "r²SCAN relaxation, 125 runs (166 atoms): 161 to 999 s each on 16 vCPUs (AMD EPYC, Intel Xeon).", "HSE06 single point, 4 runs (166 atoms): 435 to 1,223 s each on 16 vCPUs (AMD EPYC, Intel Xeon)."]}